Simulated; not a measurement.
{"formula": "B6P", "space_group": "R-3m", "property": "relaxed structure and ground state", "method": {"name": "vdW-DF-cx", "program": "VASP 6.6.1", "in_general": "The crystal is relaxed with density functional theory in VASP, a plane-wave PAW code, using vdW-DF-cx, a nonlocal van der Waals functional, with spin. DFT starts from a learned potential's guess (PET-MAD or PET-OMat) where that lies near the starting structure, and from the starting structure too where the guess goes far. A few collinear magnetic orders are tried wherever a moment survives, and the relaxation keeps the starting symmetry unless such an order lowers it. All this is at 0 K, for perfectly ordered crystals, without zero-point energy, spin–orbit coupling or a Hubbard U. VASP gives the energies, forces and stresses, and our own optimiser moves the atoms and the cell, with the stress corrected for the finite cutoff."}, "values": {"volume_Å3_per_atom": 8.77, "density_g_per_cm3": 2.59, "formation_energy_eV_per_atom": -0.292, "band_gap_eV": 2.41, "least_direct_gap_eV": 2.45, "magnetic_order": "none"}, "structure": {"cell": {"a": 5.994, "c": 11.838}, "sites": [["B", "18h", 0.1045, 0.8955, 0.3822], ["B", "18h", 0.1557, 0.8443, 0.5284], ["P", "6c", 0, 0, 0.095]], "relaxed_in": "vdW-DF-cx", "starting_structure": "a calculated one from the Materials Project", "before_relaxation": {"space_group": "R-3m", "cell": {"a": 5.979, "c": 11.828}, "sites": [["B", "18h", 0.1046, 0.8954, 0.3826], ["B", "18h", 0.1556, 0.8444, 0.5285], ["P", "6c", 0, 0, 0.0947]]}}, "notes_on_the_results": {"notes": ["Relaxed B₆P: space group R-3m, 14 atoms in the primitive cell, 8.77 Å³ per atom, 2.59 g/cm³", "Neighbours: B1 has 6 B at 1.73 to 1.88 Å. B2 has 5 B (2 at 1.75, 2 at 1.78 and 1 at 1.81 Å) and 1 P at 1.91 Å. P has 3 B at 1.91 Å and 1 P at 2.25 Å.", "Formation energy: −0.292 eV per atom, from α-rhombohedral B (space group R-3m) and black P (space group Cmce; measured enthalpies usually start from red P or else from white P, which lies higher).", "Magnetism: no moments survive from a start with parallel spins.", "Band gap (vdW-DF-cx): 2.41 eV, indirect, from the zone-boundary point k = (0, 0, 1.5) to the zone-boundary point k = (0.5, 0, 0.5). The least direct gap is 2.45 eV, at the zone-boundary point k = (0.5, 0, 0.5). Here k is in the reciprocal axes of the conventional cell."]}, "run_times": {"this_calculation": ["VASP, vdW-DF-cx single point, 2 runs (14 atoms): 16 s (50 k-points, spin-polarised, light settings) and 32 s (175 k-points) on 16 vCPUs (AMD EPYC).", "The learned potential PET-OMat, finite-difference Hessian to precondition DFT's relaxation (14 atoms): 14 s on 4 vCPUs (AMD EPYC).", "VASP, vdW-DF-cx relaxation (14 atoms, 50 k-points, 3 steps): 39 s on 16 vCPUs (Intel Xeon).", "VASP, vdW-DF-cx single point with band energies, 2 runs (14 atoms, 80 k-points): 29 s (bands at 37 k-points) and 54 s (bands at 122 k-points) on 16 vCPUs (AMD EPYC).", "Together these used 46 vCPU-minutes."]}}